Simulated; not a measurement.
{"series": "A free film of tetragonal (P4₂/nmc) HfO2 with (110) faces, 2 layers of cations thick, at its crystal's own lattice, with both faces ended alike", "what_changes": "the ending", "about": "These values are gathered from the members' own records, and the series may have further members that aren't given here. A pair of members is compared in the methods that have both. The methods disagree on it if two put it in opposite orders, each by more than any stated margin, and it's otherwise too close to tell if one is within that margin. Signs are counted likewise. A percentage is null where the mean size is within the margin. Agreement between methods doesn't show that they're right.", "quantities": [{"quantity": "the film's gap, in eV", "methods_and_checks": [{"for": ["bare"], "about": "Single points, in VASP unless another code is named, on r²SCAN+rVV10 structures that the learned potential PET-MAD searched, at 0 K with static nuclei. One-shot HSE06 is HSE06's energy and levels on r²SCAN+rVV10's orbitals, without self-consistency. The crystals' ionisation energies in HSE06, one-shot or self-consistent, against 9 from photoemission on oxides and GaN: 7% off on average (our mark is 10%), and 3 are too large in size; the changes between them are 71% off (mark 50%), and 24 of 27 go the right way. This missed our marks. A search with twice the effort, from another seed, found a lower form, by over 0.02 J/m², in 0 of 40 bare films that keep their phase. The largest gain was 0.00 J/m², or 0% of their mean surface energy. The records give the forms so found, but a film with no such start may have missed as much. One-shot gaps are wider than self-consistent ones by 10% in TiO2, 32% in CeO2, and within 5% of them in our other compounds that had both."}, {"for": ["2 × (H2O taken up) on each face"], "about": "Single points, in VASP unless another code is named, on r²SCAN+rVV10 structures that the learned potential PET-MAD searched, at 0 K with static nuclei. One-shot HSE06 is HSE06's energy and levels on r²SCAN+rVV10's orbitals, without self-consistency. The crystals' ionisation energies in HSE06, one-shot or self-consistent, against 9 from photoemission on oxides and GaN: 7% off on average (our mark is 10%), and 3 are too large in size; the changes between them are 71% off (mark 50%), and 24 of 27 go the right way. This missed our marks. A search with twice the effort, from another seed, found a lower form, by over 0.02 J/m², in 3 of 34 films with an ending or moved ions that keep their phase. The largest gain was 0.09 J/m², or 8% of their mean surface energy. The records give the forms so found, but a film with no such start may have missed as much. With hydrogen on the faces, the levels depend on which of several nearly tied arrangements is lowest. In 33 of our first 94 watered films with several forms, those within 0.1 eV of each other differed by over 0.5 eV in the vacuum's step, and by up to 1.9 eV, or 30% of an ionisation energy. One-shot gaps are wider than self-consistent ones by 10% in TiO2, 32% in CeO2, and within 5% of them in our other compounds that had both."}, {"for": ["2 × (O replaced by 2 F) on each face"], "about": "Single points, in VASP unless another code is named, on r²SCAN+rVV10 structures that the learned potential PET-MAD searched, at 0 K with static nuclei. One-shot HSE06 is HSE06's energy and levels on r²SCAN+rVV10's orbitals, without self-consistency. The crystals' ionisation energies in HSE06, one-shot or self-consistent, against 9 from photoemission on oxides and GaN: 7% off on average (our mark is 10%), and 3 are too large in size; the changes between them are 71% off (mark 50%), and 24 of 27 go the right way. This missed our marks. A search with twice the effort, from another seed, found a lower form, by over 0.02 J/m², in 3 of 34 films with an ending or moved ions that keep their phase. The largest gain was 0.09 J/m², or 8% of their mean surface energy. The records give the forms so found, but a film with no such start may have missed as much. One-shot gaps are wider than self-consistent ones by 10% in TiO2, 32% in CeO2, and within 5% of them in our other compounds that had both."}], "members": [{"member": "bare", "note": "It keeps its phase only while its symmetry is held.", "r²SCAN+rVV10": 2.28, "one-shot HSE06": 3.27, "HSE06": 3.17}, {"member": "2 × (H2O taken up) on each face", "r²SCAN+rVV10": 4.84, "one-shot HSE06": 5.59, "HSE06": 5.53}, {"member": "2 × (O replaced by 2 F) on each face", "note": "It has left its phase, as it was cut.", "r²SCAN+rVV10": 5.16, "one-shot HSE06": 6.46, "HSE06": 6.37}], "agreement": {"margin": 0.05, "all methods": {"on_each_member's_sign": {"agree": 3, "disagree": 0}, "on_each_pair's_order": {"agree": 3, "disagree": 0}}, "one-shot HSE06 against r²SCAN+rVV10": {"on_each_member's_sign": {"agree": 3, "disagree": 0}, "on_each_pair's_order": {"agree": 3, "disagree": 0}, "mean_difference": 1.01, "mean_absolute_difference_as_percent_of_the_mean_size": 24.8, "mean_absolute_difference_in_changes_between_members_as_percent_of_their_mean_size": 19.1}, "HSE06 against r²SCAN+rVV10": {"on_each_member's_sign": {"agree": 3, "disagree": 0}, "on_each_pair's_order": {"agree": 3, "disagree": 0}, "mean_difference": 0.93, "mean_absolute_difference_as_percent_of_the_mean_size": 22.7, "mean_absolute_difference_in_changes_between_members_as_percent_of_their_mean_size": 18.1}}}, {"quantity": "the crystal's ionisation energy through the film's faces, as their mean, in eV", "methods_and_checks": [{"for": ["bare"], "about": "Single points, in VASP unless another code is named, on r²SCAN+rVV10 structures that the learned potential PET-MAD searched, at 0 K with static nuclei. One-shot HSE06 is HSE06's energy and levels on r²SCAN+rVV10's orbitals, without self-consistency. The crystals' ionisation energies in HSE06, one-shot or self-consistent, against 9 from photoemission on oxides and GaN: 7% off on average (our mark is 10%), and 3 are too large in size; the changes between them are 71% off (mark 50%), and 24 of 27 go the right way. This missed our marks. A search with twice the effort, from another seed, found a lower form, by over 0.02 J/m², in 0 of 40 bare films that keep their phase. The largest gain was 0.00 J/m², or 0% of their mean surface energy. The records give the forms so found, but a film with no such start may have missed as much. One-shot gaps are wider than self-consistent ones by 10% in TiO2, 32% in CeO2, and within 5% of them in our other compounds that had both."}, {"for": ["2 × (H2O taken up) on each face"], "about": "Single points, in VASP unless another code is named, on r²SCAN+rVV10 structures that the learned potential PET-MAD searched, at 0 K with static nuclei. One-shot HSE06 is HSE06's energy and levels on r²SCAN+rVV10's orbitals, without self-consistency. The crystals' ionisation energies in HSE06, one-shot or self-consistent, against 9 from photoemission on oxides and GaN: 7% off on average (our mark is 10%), and 3 are too large in size; the changes between them are 71% off (mark 50%), and 24 of 27 go the right way. This missed our marks. A search with twice the effort, from another seed, found a lower form, by over 0.02 J/m², in 3 of 34 films with an ending or moved ions that keep their phase. The largest gain was 0.09 J/m², or 8% of their mean surface energy. The records give the forms so found, but a film with no such start may have missed as much. With hydrogen on the faces, the levels depend on which of several nearly tied arrangements is lowest. In 33 of our first 94 watered films with several forms, those within 0.1 eV of each other differed by over 0.5 eV in the vacuum's step, and by up to 1.9 eV, or 30% of an ionisation energy. One-shot gaps are wider than self-consistent ones by 10% in TiO2, 32% in CeO2, and within 5% of them in our other compounds that had both."}, {"for": ["2 × (O replaced by 2 F) on each face"], "about": "Single points, in VASP unless another code is named, on r²SCAN+rVV10 structures that the learned potential PET-MAD searched, at 0 K with static nuclei. One-shot HSE06 is HSE06's energy and levels on r²SCAN+rVV10's orbitals, without self-consistency. The crystals' ionisation energies in HSE06, one-shot or self-consistent, against 9 from photoemission on oxides and GaN: 7% off on average (our mark is 10%), and 3 are too large in size; the changes between them are 71% off (mark 50%), and 24 of 27 go the right way. This missed our marks. A search with twice the effort, from another seed, found a lower form, by over 0.02 J/m², in 3 of 34 films with an ending or moved ions that keep their phase. The largest gain was 0.09 J/m², or 8% of their mean surface energy. The records give the forms so found, but a film with no such start may have missed as much. One-shot gaps are wider than self-consistent ones by 10% in TiO2, 32% in CeO2, and within 5% of them in our other compounds that had both."}], "members": [{"member": "bare", "note": "It keeps its phase only while its symmetry is held.", "r²SCAN+rVV10": 7.67, "one-shot HSE06": 8.39, "HSE06": 8.4}, {"member": "2 × (H2O taken up) on each face", "r²SCAN+rVV10": 5.79, "one-shot HSE06": 6.5, "HSE06": 6.49}, {"member": "2 × (O replaced by 2 F) on each face", "note": "It has left its phase, as it was cut."}], "agreement": {"margin": 0.05, "all methods": {"on_each_member's_sign": {"agree": 2, "disagree": 0}, "on_each_pair's_order": {"agree": 1, "disagree": 0}}, "one-shot HSE06 against r²SCAN+rVV10": {"on_each_member's_sign": {"agree": 2, "disagree": 0}, "on_each_pair's_order": {"agree": 1, "disagree": 0}, "mean_difference": 0.715, "mean_absolute_difference_as_percent_of_the_mean_size": 10.6, "mean_absolute_difference_in_changes_between_members_as_percent_of_their_mean_size": 0.5}, "HSE06 against r²SCAN+rVV10": {"on_each_member's_sign": {"agree": 2, "disagree": 0}, "on_each_pair's_order": {"agree": 1, "disagree": 0}, "mean_difference": 0.715, "mean_absolute_difference_as_percent_of_the_mean_size": 10.6, "mean_absolute_difference_in_changes_between_members_as_percent_of_their_mean_size": 1.6}}}, {"quantity": "the mean surface stress, in N/m", "methods_and_checks": [{"for": ["bare"], "about": "Single points, in VASP unless another code is named, on r²SCAN+rVV10 structures that the learned potential PET-MAD searched, at 0 K with static nuclei. One-shot HSE06 is HSE06's energy and levels on r²SCAN+rVV10's orbitals, without self-consistency. It hasn't been checked against measurements. A search with twice the effort, from another seed, found a lower form, by over 0.02 J/m², in 0 of 40 bare films that keep their phase. The largest gain was 0.00 J/m², or 0% of their mean surface energy. The records give the forms so found, but a film with no such start may have missed as much."}, {"for": ["2 × (H2O taken up) on each face", "2 × (O replaced by 2 F) on each face"], "about": "Single points, in VASP unless another code is named, on r²SCAN+rVV10 structures that the learned potential PET-MAD searched, at 0 K with static nuclei. One-shot HSE06 is HSE06's energy and levels on r²SCAN+rVV10's orbitals, without self-consistency. It hasn't been checked against measurements. A search with twice the effort, from another seed, found a lower form, by over 0.02 J/m², in 3 of 34 films with an ending or moved ions that keep their phase. The largest gain was 0.09 J/m², or 8% of their mean surface energy. The records give the forms so found, but a film with no such start may have missed as much."}], "members": [{"member": "bare", "note": "It keeps its phase only while its symmetry is held.", "r²SCAN+rVV10": 2.29}, {"member": "2 × (H2O taken up) on each face", "r²SCAN+rVV10": -0.76}, {"member": "2 × (O replaced by 2 F) on each face", "note": "It has left its phase, as it was cut."}]}]}